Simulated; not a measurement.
{"formula": "CaRu2SiC", "space_group": "Cmcm", "property": "Mössbauer parameters", "of": {"nucleus": "99Ru"}, "method": {"name": "r²SCAN", "program": "dft", "known_error": "In our tests its isomer shifts missed 11 measured ones by 0.06 mm/s on average, of a range of 1.9."}, "notes": ["The parameters are for atoms at rest. Velocities are for the γ ray of 89.4 keV. The coupling is eQVzz, for the excited level's tabulated quadrupole moment Q of +231 mb (Stone, IAEA, INDC(NDS)-0833, 2021).", "The isomer shift is against Ru metal, from the density at the nucleus by a straight line that is fitted to the measured shifts of 11 sites. Four of those are complex ions, which we calculated in salts of our own choice. We haven't compared this nucleus's calculated couplings with measured ones."], "structure": {"cell": {"a": 3.856, "b": 10.969, "c": 7.14}, "sites": [["Ca", "4c", 0, 0.4545, 0.25], ["Ru", "8f", 0, 0.1642, 0.0553], ["Si", "4c", 0, 0.7291, 0.25], ["C", "4a", 0, 0, 0]], "relaxed_in": "r²SCAN", "starting_structure": "a calculated one, made by putting other elements into a structure from the Materials Project or the Crystallography Open Database and relaxing it with the learned potential PET-OMat"}, "values": {"sites": {"Ru": {"isomer_shift_mm_per_s": -0.11, "quadrupole_coupling_mm_per_s": -0.74, "Vzz_1e21_V_per_m2": -9.54, "asymmetry": 0.67, "Vzz_axis": "at 78° to its shortest bond (to C)"}}}, "ground_state": {"method": "r²SCAN", "program": "dft", "energy_above_hull_meV_per_atom": 4, "magnetic_order": "none"}, "notes_on_the_results": {"notes": ["By Löwdin's projections, Ru's d orbitals hold 7.31 electrons, and dxy + dx²−y² − (dxz + dyz)/2 − dz² is −0.19, with z along the axis of Vzz. These counts move charge from anions to cations, so they compare only between sites with like neighbours, and to about 0.03 electron. A positive imbalance makes Vzz more positive, but uneven p orbitals, which aren't counted, often outweigh it."]}, "run_times": {"this_property": ["r²SCAN single point with electric field gradients, 2 runs (10 atoms): 11 s (1,344 k-points) and 16 s (2,688 k-points) on 16 vCPUs (AMD EPYC).", "r²SCAN single point (10 atoms, 600 k-points): 25 s on 4 vCPUs (AMD EPYC).", "Together these used 8.9 vCPU-minutes."]}}